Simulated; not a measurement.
{"formula": "Sr5OSe4", "space_group": "I4", "property": "relaxed structure and formation energy", "method": {"name": "r²SCAN+rVV10", "program": "dft"}, "notes": ["A learned potential took the relaxation's first steps, and DFT finished it. No distortion of lower symmetry was looked for, except any that an order of spins or orbitals brings, so the crystal may be unstable against one.", "The hull is built from a list of measured and predicted phases of these elements, in the same method. Most of those were relaxed by a learned potential and then loosely by DFT, which in a few left the potential's cell as it was.", "A label such as Sr1 counts that element's sites, in the structure's order.", "Our list of phases has no other structure of this formula, so none was compared.", "The gap in r²SCAN+rVV10 is typically 20 to 30% too narrow, by our tests."], "structure": {"cell": {"a": 9.5, "c": 6.189}, "sites": [["Sr", "2a", 0, 0, 0], ["Sr", "8c", 0.0897, 0.2728, 0.441], ["O", "2a", 0, 0, 0.3921], ["Se", "8c", 0.0937, 0.2998, 0.9382]], "relaxed_in": "r²SCAN+rVV10", "before_relaxation": {"source": "a calculated one from the Alexandria database", "space_group": "I4", "cell": {"a": 9.598, "c": 6.265}, "sites": [["Sr", "2a", 0, 0, 0], ["Sr", "8c", 0.0898, 0.2738, 0.4379], ["O", "2a", 0, 0, 0.3867], ["Se", "8c", 0.0947, 0.2995, 0.9351]]}}, "values": {"formation_energy_eV_per_atom": -2.41, "energy_above_hull_meV_per_atom": 109, "cohesive_energy_eV_per_atom": 4.75, "band_gap_eV": 2.78, "gap_is_direct": false, "least_direct_gap_eV": 3.09, "density_g_per_cm3": 4.58, "volume_Å3_per_atom": 27.93, "magnetic_order": "none", "dimensions_of_bonding": 3, "is_polar": true, "nearest_neighbours_Å": {"Sr–O": 2.43, "Sr–Se": 3.01}, "neighbours": {"Sr1": "1 O at 2.43 Å and 4 Se at 3.01 Å [SrOSe₄ square pyramid]", "Sr2": "1 O at 2.74 Å and 5 Se at 3.03 to 3.22 Å [SrOSe₅ octahedron, angles 84 to 101°]", "O": "5 Sr (1 at 2.43 and 4 at 2.74 Å)", "Se": "6 Sr at 3.01 to 3.22 Å"}, "shortest_distances_of_other_pairs_Å": {"Sr–Sr": 3.86}, "lowest_mixture_of_other_formulas": [{"formula": "SrSe", "space_group": "Fm-3m", "share_of_atoms": 0.8, "formation_energy_eV_per_atom": -2.388, "structure_is_from": "the Materials Project"}, {"formula": "SrO", "space_group": "Fm-3m", "share_of_atoms": 0.2, "formation_energy_eV_per_atom": -3.043, "structure_is_from": "the Materials Project"}], "energy_above_that_mixture_meV_per_atom": 109}, "notes_on_the_results": {"notes": ["Through its 1 O and 4 Se, Sr1 shares edges with 8 Sr, and corners with 8 Sr (Sr–Se–Sr 93 to 169°). Through its 1 O and 5 Se, Sr2 shares edges with 11 Sr, and corners with 7 Sr (Sr–Se/O–Sr 93 to 174°).", "The formation energy is relative to fcc Sr (ferromagnetic in r²SCAN+rVV10, unlike the real metal; the moments lower that metal by about 8 meV per Sr atom), O₂ molecules and trigonal Se.", "No moments survive from a start with parallel spins.", "The band gap is indirect, from Γ to the zone-boundary point k = (1, 0, 0). The least direct gap lies at a point near k = (0.39, 0.5, 0). Here k is in the reciprocal axes of the conventional cell."], "on_the_method": {"known_error": "On compounds with a large volume per atom in our tests, it missed measured formation enthalpies by 0.06 eV per atom and volumes by 1.7% on average. Its competing phases and elements may have used any of our builds. Put on one zero, their energies agreed within 0.13 meV per atom in nine of ten, but about one magnetic run in fifty ended in another state."}}, "run_times": {"relaxation_and_ground_state": ["The learned potential PET-MAD, first guess at the structure, which DFT may not use (10 atoms): 11 s on 4 vCPUs (AMD EPYC).", "r²SCAN+rVV10 single point, 2 runs (10 atoms): 16 s (32 k-points, spin-polarised) and 18 s (160 k-points) on 4 vCPUs (AMD EPYC).", "r²SCAN+rVV10 relaxation (10 atoms, 32 k-points, 4 steps): 15 s on 4 vCPUs (AMD EPYC).", "r²SCAN+rVV10 single point with band energies, 3 runs (10 atoms, 32 k-points): from 15 s (bands at 20 k-points) to 23 s (bands at 45 k-points) on 4 vCPUs (AMD EPYC), summing to 56 s.", "Together these used 7.7 vCPU-minutes."]}}